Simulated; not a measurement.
{"formula": "Tl2Pu2TeSe6", "space_group": "C2/m", "property": "electric field gradients and quadrupole couplings", "method": {"name": "r²SCAN+rVV10", "program": "dft", "known_error": "In our tests on 74 crystals, none a known magnet or with a U, 83 quadrupole couplings lay typically 10% from the measured ones, but small ones can be far off, and in four salts with nearly degenerate d orbitals Fe's Mössbauer splittings were mostly 1.6 to 3 times too large."}, "notes": ["The gradients are for atoms at rest. Vzz is the tensor's principal value of largest size. A site's number counts its element's sites in the structure's order.", "Spin–orbit coupling is left out, which can move the gradients at and beside Tl, Pu and Te. In our tests it moved some heavy elements' by next to nothing, and Bi's in Bi₂Se₃ by over half.", "We haven't compared a gradient at Tl with measurement, so the known error doesn't cover it.", "The gradients are those of the magnetic state, whose order, uneven filling of the orbitals or slight distortion can give a site a gradient or an asymmetry that the structure's symmetry forbids. Where it makes a site's atoms differ, the largest is given.", "The remaining notes are on the crystal's structure and ground state.", "A partly filled 5f shell has several states in r²SCAN, and a calculation can end in one that is up to 0.1 eV per atom above the lowest, with another gap and another ranking of the magnetic orders.", "r²SCAN puts the filled 5f levels of plutonium too high and the empty ones too low, so the real gap may be much wider than r²SCAN's.", "The ground state's two gaps alone don't show whether spin–orbit coupling has inverted the bands.", "With spin–orbit coupling a gap in r²SCAN+rVV10 is usually too narrow, unless the bands are inverted, so it needn't be nearer the real one than the gap without.", "r²SCAN+rVV10 can choose the wrong magnetic order, or give one to a crystal that really has none."], "caution": "The crystal's structure or ground state is in some doubt; see the notes after the results.", "values": {"sites": {"Tl": {"Vzz_1e21_V_per_m2": -5.42, "asymmetry": 0.54}, "Pu": {"Vzz_1e21_V_per_m2": null}, "Te": {"Vzz_1e21_V_per_m2": -6.85, "asymmetry": 0.51}, "Se1": {"Vzz_1e21_V_per_m2": 21.8, "asymmetry": 0.23, "Vzz_axis": "towards a neighbouring Te"}, "Se2": {"Vzz_1e21_V_per_m2": 26.1, "asymmetry": 0.22, "Vzz_axis": "towards a neighbouring Te"}}}, "structure": {"cell": {"a": 7.263, "b": 12.652, "c": 7.891, "beta": 108.99}, "sites": [["Tl", "4g", 0, 0.1734, 0], ["Pu", "4h", 0, 0.3328, 0.5], ["Te", "2c", 0, 0, 0.5], ["Se", "4i", 0.2487, 0, 0.2894], ["Se", "8j", 0.2359, 0.1591, 0.7093]], "relaxed_in": "r²SCAN+rVV10", "starting_structure": "a calculated one from the Alexandria database"}, "ground_state": {"method": "r²SCAN+rVV10", "program": "dft", "energy_above_hull_meV_per_atom": 74, "magnetic_order": "ferromagnetic", "kind_of_order_is_decided_in_this_method": false}, "notes_on_the_results": {"notes": ["In 10²¹ V/m², Vzz comes out as +16.9 (asymmetry 0.12) at Pu. That isn't given as a value, since the f shell may be partly filled, and this calculation can't be relied on for which of its orbitals are filled.", "By Löwdin's projections, Se1's p orbital along the axis of Vzz holds 1.35 electrons, and the two across it 1.57 each on average; Se2's p orbital along the axis of Vzz holds 1.31 electrons, and the two across it 1.59 each on average. These counts move charge from anions to cations, so they compare only between sites with like neighbours, and to about 0.03 electron. In our tests such counts followed large changes of a gradient, but not always those of about 10%.", "The remaining notes are on the crystal's structure and ground state.", "The ground state's moments on plutonium are the spins alone, without the orbital moments that spin–orbit coupling brings. The real moments on plutonium, and their order, may be quite different, or they may vanish.", "The magnetic order is undecided, since the lowest states are too close to rank with confidence.", "The magnetic order is in doubt, since the runs that ranked the orders may have filled the orbitals differently."]}, "run_times": {"this_property": ["r²SCAN+rVV10 single point with electric field gradients (11 atoms, 5×5×5 k-mesh, spin-polarised): 6.0 min on 16 vCPUs (Intel Xeon).", "r²SCAN+rVV10 single point (11 atoms, 5×5×5 k-mesh, spin-polarised): 5.1 min on 16 vCPUs (Intel Xeon).", "Together these used 3.0 vCPU-hours."]}}